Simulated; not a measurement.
{"formula": "Ta4CoAs", "space_group": "I422", "property": "magnetic moments under pressure", "method": {"name": "r²SCAN, from cells of slightly less and more volume with the shape and atoms relaxed, at 0 K", "program": "dft", "known_error": "In our tests of r²SCAN on three strongly magnetic metals, the net moment's fall with pressure was within 12% of the measured one in two of them, but three times too small in YFe₂, and in 29 crystals whose d ln m/d ln V was 1 or more, another meta-GGA found no magnetic order in half, and typically differed by a factor of two in the rest."}, "notes": ["The values leave out spin–orbit coupling."], "caution": "The crystal's structure or ground state is in some doubt; see the notes after the results.", "structure": {"cell": {"a": 6.191, "c": 4.994}, "sites": [["Ta", "8j", 0.1593, 0.6593, 0.25], ["Co", "2a", 0, 0, 0], ["As", "2b", 0, 0, 0.5]], "relaxed_in": "r²SCAN", "starting_structure": "a calculated one, made by putting other elements into a structure from the Materials Project or the Crystallography Open Database and relaxing it with the learned potential PET-OMat"}, "values": {"log_moment_slope_with_log_volume": null, "hydrostatic_bulk_modulus_GPa": 225}, "ground_state": {"method": "r²SCAN", "program": "dft", "energy_above_hull_meV_per_atom": 0, "magnetic_order": "antiferromagnetic", "kind_of_order_is_decided_in_this_method": false}, "notes_on_the_results": {"notes": ["With 2% less and more volume (steps of 0.02 in ln V), and the shape and atoms relaxed, in the same magnetic order, the pressure changes by +4.72 and −4.27 GPa, which is a bulk modulus of 225 GPa. Each 1% of volume changes a by 0.32% and c by 0.36%.", "The moments are lost when squeezed, so no slope is given. From the squeezed cell to the stretched one, the integral of the spin density's size is 0.000, 0.096 and 0.148 μB per atom.", "The remaining notes are on the crystal's structure and ground state.", "The magnetic order is undecided, since the lowest states are too close to rank with confidence. Only some starts reach its moments, and DFT often gives such a metal moments that the real one lacks, so this one's may not be real."]}, "run_times": {"this_property": ["r²SCAN relaxation in a fixed cell, 8 runs (12 atoms, 500 k-points, spin-polarised): from 52 s (1 step) to 1.9 min (4 steps) on 16 vCPUs (AMD EPYC), summing to 11 min."]}}